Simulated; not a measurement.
{"formula": "Nb2Mn3Co", "space_group": "R-3m", "property": "Bader charges", "method": {"name": "r²SCAN, with Bader's analysis of the density", "program": "our DFT code", "known_error": "In our tests on over 100 crystals, our DFT code's and VASP's mean charges of an element differed by 0.01 e in the median, and by about 0.3 e at most, in perchlorates, where our DFT code's match a calculation with all the electrons."}, "notes": ["A Bader charge is not an oxidation state: in a salt it's usually smaller, and in an alloy it also counts how the atoms share the space.", "Our own script averages the atoms' charges, and gives any maximum of the density on a bond between two like atoms of a non-metal or metalloid to those atoms.", "Electrons between the atoms, as in an electride, count as an atom's unless the density has a maximum there.", "The remaining notes are on the crystal's structure and ground state.", "r²SCAN puts the magnetic metals Cr, Fe and Co too low in energy beside many of their compounds, so one that has been made can seem unstable, most of all where that element is among its competing phases.", "r²SCAN can give a metal moments that are too large, or that the real one lacks, and can choose the wrong order."], "caution": "The crystal's structure or ground state is in some doubt; see the notes after the results.", "values": {"mean_charges_e": {"Nb": 0.73, "Mn": -0.21, "Co": -0.85}, "mean_basin_volumes_Å3": {"Nb": 15.5, "Mn": 12.9, "Co": 14.1}}, "structure": {"cell": {"a": 4.951, "c": 11.859}, "sites": [["Nb", "6c", 0, 0, 0.3757], ["Mn", "9d", 0.5, 0, 0.5], ["Co", "3a", 0, 0, 0]], "relaxed_in": "r²SCAN", "starting_structure": "a calculated one from the Alexandria database"}, "ground_state": {"method": "r²SCAN", "program": "our DFT code", "energy_above_hull_meV_per_atom": 70, "magnetic_order": "antiferromagnetic"}, "notes_on_the_results": {"notes": ["The remaining notes are on the crystal's structure and ground state.", "Another structure of this formula, one from Alexandria in space group P6_3/mmc, lies 30 meV per atom below the crystal.", "In its magnetic order, a distortion strains the crystal by up to 1.4% and shifts atoms by up to 0.06 Å, which is averaged out in the structure that is given."]}, "run_times": {"this_property": ["Our DFT code, r²SCAN single point with Bader charges (12 atoms, 500 k-points, spin-polarised): 77 s on 16 vCPUs (AMD EPYC)."]}}